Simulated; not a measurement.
{"pair": "O–Os", "atomic_numbers": [8, 76], "series": ["Short-range repulsion between O and another atom", "Short-range repulsion between Os and another atom"], "about": "The energy of two neutral atoms as they're pushed together, over that of the separate atoms in the same method. It sets how an ion scatters and slows in plasma etching, sputtering and implantation. Each value is that of the lowest electronic state found with the nuclei at rest. A real collision can be too fast to stay in that state, and can eject electrons, and in a solid the neighbours change the last few eV.", "method": "All-electron calculations in PySCF, spin-unrestricted, with scalar relativity (spin-free X2C), Gaussian nuclei, density fitting and no spin–orbit coupling. The basis is Dyall's uncontracted all-electron triple-zeta one, to which we added even-tempered diffuse functions, and d and f functions in its gaps. It has no counterpoise correction. Of the functionals, r²SCAN is the main one, and only ωB97M-V has a term for dispersion.", "search": "At each distance r²SCAN searched the spins and the numbers of filled σ, π, δ and φ orbitals, in the like double-zeta basis, with real orbitals and the symmetry C2v. It moved one electron at a time, tried the neighbouring distances' configurations and orbitals, and tried opposite spins on the two atoms. The other methods ranked up to twelve of its configurations within 2 eV of its lowest, in that basis. Its own lowest few and each of theirs were then run in the triple-zeta basis, where each method gives its lowest. They all start from r²SCAN's orbitals, so they can miss a state that it puts higher or lacks, as where Hartree–Fock would part the two spins further, or slide into another of the same symmetry. No solution's stability was tested, so one may be a saddle point, and too high. For each free atom, up to eight within 2 eV were run in every method. A d-block atom was also run from every high-spin filling of its s and d orbitals, and of their hybrids. Under about 100 eV, Hartree–Fock then made a like search of its own for the pair, and gives the lower of its two results. MP2 and CCSD(T) weren't run on that search's states.", "correlated_methods": "CCSD(T) is unrestricted MP2 in the triple-zeta basis, plus the difference between CCSD(T) and MP2 in the double-zeta one, without its highest empty orbitals. For the pair it's the lowest over the configurations that are lowest in r²SCAN, ωB97M-V or MP2. A run with an amplitude over 0.6 has broken down, and isn't counted, for the pair or for an atom. CCSD(T) also needs the same Hartree–Fock determinant in both bases. So under 100 eV it isn't given where a jump in the difference between their MP2 correlation energies suggests otherwise, as at about 0.2% of points. MP2 and CCSD(T) correlate the outer 36 of the 84 electrons, and are given only at distances where a gap still lies between those and the rest. In MP2 tests of four heavy pairs that freeze shallow shells, that raised the repulsion by up to 4% at 20 to 110 eV, and by up to 16% at a few eV.", "formulas": "ZBL, Kr–C and Molière aren't calculations of this pair. They're the general screened Coulomb formulas that simulators of sputtering and implantation use, with the last two on Firsov's screening length, as in SDTrimSP's manual (Mutzke et al., report IPP 2019-02).", "numerical_checks": "A sample of 89 pairs was searched again, about twice as widely. Atoms with open d shells are the hardest to search, and there is one such atom in 39 of those pairs, and two in 14. Of the sample's 1845 distances, the second search was over 0.05 eV lower at 5 (at worst by 0.08 eV, for Mg–La at 2.2 Å, or 4% of its energy of 2.11 eV), and the first at 4 (at worst by 0.12 eV, for Br–Zr at 2 Å, or 7.1% of its energy of -1.67 eV). At 24 test geometries of 12 pairs, a much finer grid, exact integrals on the same density, and dropping fewer nearly dependent functions each moved r²SCAN's repulsion by at most 0.004 eV, and at most 0.7%.", "lab_check": "This sort of pair hasn't been checked against measurements, which we have only for pairs of noble gases. Pairs of noble gases missed our check against 26 curves of 14 pairs, which were fitted to the scattering of fast beams between 1954 and 1974, and mostly come from one review (Leonas, Sov. Phys. Usp. 15, 266 (1973)). At the middles of those curves, from 0.4 to 78 eV, r²SCAN's closest approach is off by a mean 5.4% (the mark was 5%, the signed mean is +3.7% and the worst 13%), CCSD(T)'s by 5.4% and the ZBL formula's by 9.7%. In its changes between pairs, of a mean 0.61 Å, r²SCAN is off by 21% (the mark was a third), with the right sign in 219 of the 222 over 0.1 Å.", "doubts": ["All the methods lack spin–orbit coupling, which is strong in Os. In rough tests of six pairs with W, Pt, Pb or Bi (smeared r²SCAN without spin, in the double-zeta basis), it raised the repulsion by 8 to 48% at 2 to 5 eV, and moved it by up to 5% near 35 eV, and by at most 0.6% over 200 eV. So the last few eV are probably too low, and the free atom's spin needn't be the real one's."], "free_atoms_in_r²SCAN": {"O": {"spin": 2, "highest_filled_level_eV": -7.9}, "Os": {"spin": 4, "highest_filled_level_eV": -5.02}}, "energies_eV": [{"distance_Å": 0.2, "r²SCAN": 9487.7, "LDA": 9479.6, "PBE0": 9485.9, "ωB97M-V": 9487.3, "Hartree–Fock": 9483.7, "MP2": 9483.3, "CCSD(T)": 9483.9, "ZBL": 10630.8, "Kr–C": 9955.8, "Molière": 9722.8}, {"distance_Å": 0.25, "r²SCAN": 5829.4, "LDA": 5821.3, "PBE0": 5828.6, "ωB97M-V": 5830.5, "Hartree–Fock": 5829.5, "ZBL": 6532.9, "Kr–C": 6121.6, "Molière": 6141.5}, {"distance_Å": 0.3, "r²SCAN": 3778.2, "LDA": 3770.8, "PBE0": 3778.1, "ωB97M-V": 3779.9, "Hartree–Fock": 3781.7, "MP2": 3777.1, "CCSD(T)": 3778.8, "ZBL": 4250.9, "Kr–C": 3985.1, "Molière": 4145.1}, {"distance_Å": 0.35, "r²SCAN": 2517.5, "LDA": 2511.2, "PBE0": 2517.2, "ωB97M-V": 2518.5, "Hartree–Fock": 2519.8, "MP2": 2514.5, "CCSD(T)": 2516.4, "ZBL": 2886.0, "Kr–C": 2702.0, "Molière": 2927.4}, {"distance_Å": 0.4, "r²SCAN": 1734.7, "LDA": 1729.2, "PBE0": 1734.6, "ωB97M-V": 1735.6, "Hartree–Fock": 1736.9, "MP2": 1731.5, "CCSD(T)": 1733.2, "ZBL": 2025.5, "Kr–C": 1889.9, "Molière": 2134.4}, {"distance_Å": 0.45, "r²SCAN": 1233.2, "LDA": 1228.0, "PBE0": 1233.0, "ωB97M-V": 1234.0, "Hartree–Fock": 1235.6, "MP2": 1230.2, "CCSD(T)": 1231.9, "ZBL": 1460.1, "Kr–C": 1355.3, "Molière": 1592.2}, {"distance_Å": 0.5, "r²SCAN": 896.0, "LDA": 891.1, "PBE0": 895.9, "ωB97M-V": 897.1, "Hartree–Fock": 899.1, "MP2": 893.6, "CCSD(T)": 895.1, "ZBL": 1075.9, "Kr–C": 992.3, "Molière": 1207.9}, {"distance_Å": 0.6, "r²SCAN": 485.1, "LDA": 481.1, "PBE0": 485.1, "ωB97M-V": 486.1, "Hartree–Fock": 488.4, "MP2": 483.2, "CCSD(T)": 484.7, "ZBL": 615.0, "Kr–C": 559.3, "Molière": 720.6}, {"distance_Å": 0.7, "r²SCAN": 264.8, "LDA": 261.0, "PBE0": 264.6, "ωB97M-V": 265.4, "Hartree–Fock": 268.1, "MP2": 262.9, "CCSD(T)": 264.1, "ZBL": 370.4, "Kr–C": 332.1, "Molière": 444.1}, {"distance_Å": 0.8, "r²SCAN": 145.6, "LDA": 142.3, "PBE0": 145.4, "ωB97M-V": 146.0, "Hartree–Fock": 148.9, "MP2": 144.0, "CCSD(T)": 145.1, "ZBL": 231.9, "Kr–C": 205.0, "Molière": 279.9}, {"distance_Å": 0.9, "r²SCAN": 80.06, "LDA": 77.0, "PBE0": 79.93, "ωB97M-V": 80.39, "Hartree–Fock": 83.69, "MP2": 78.8, "CCSD(T)": 79.85, "ZBL": 149.6, "Kr–C": 130.3, "Molière": 179.3}, {"distance_Å": 1.0, "r²SCAN": 42.83, "LDA": 39.88, "PBE0": 42.74, "ωB97M-V": 43.14, "Hartree–Fock": 46.93, "MP2": 41.79, "CCSD(T)": 42.83, "ZBL": 98.86, "Kr–C": 84.69, "Molière": 116.3}, {"distance_Å": 1.1, "r²SCAN": 21.03, "LDA": 18.16, "PBE0": 21.01, "ωB97M-V": 21.36, "Hartree–Fock": 25.64, "MP2": 20.08, "CCSD(T)": 21.16, "ZBL": 66.71, "Kr–C": 55.99, "Molière": 76.25}, {"distance_Å": 1.2, "r²SCAN": 8.207, "LDA": 5.411, "PBE0": 8.26, "ωB97M-V": 8.548, "Hartree–Fock": 13.22, "MP2": 7.251, "CCSD(T)": 8.371, "ZBL": 45.84, "Kr–C": 37.5, "Molière": 50.39}, {"distance_Å": 1.3, "r²SCAN": 0.883, "LDA": -1.824, "PBE0": 1.01, "ωB97M-V": 1.251, "Hartree–Fock": 6.191, "MP2": -0.105, "CCSD(T)": 1.03, "ZBL": 32.02, "Kr–C": 25.38, "Molière": 33.54}, {"distance_Å": 1.4, "r²SCAN": -2.987, "LDA": -5.603, "PBE0": -2.784, "ωB97M-V": -2.581, "Hartree–Fock": 2.554, "MP2": -4.009, "CCSD(T)": -2.883, "ZBL": 22.7, "Kr–C": 17.32, "Molière": 22.45}, {"distance_Å": 1.5, "r²SCAN": -4.705, "LDA": -7.236, "PBE0": -4.426, "ωB97M-V": -4.246, "Hartree–Fock": 0.132, "MP2": -5.757, "CCSD(T)": -4.653, "ZBL": 16.32, "Kr–C": 11.9, "Molière": 15.11}], "closest_approach": {"about": "The turning point of a head-on collision with that energy in the centre-of-mass frame, by interpolating each method's energies.", "values": [{"energy_eV": 1, "distance_Å": {"r²SCAN": 1.298, "LDA": 1.253, "PBE0": 1.3, "ωB97M-V": 1.305, "Hartree–Fock": 1.444, "MP2": 1.28, "CCSD(T)": 1.301, "ZBL": 2.514, "Kr–C": 2.19, "Molière": 2.211}, "formulas'_errors_in_%_of_r²SCAN's_distance": {"ZBL": 93.7, "Kr–C": 68.8, "Molière": 70.4}, "of_the_methods_but_Hartree–Fock": {"spread_in_%_of_r²SCAN's_distance": 4.0, "against_ZBL": "all stop the atoms closer together"}}, {"energy_eV": 3, "distance_Å": {"r²SCAN": 1.264, "LDA": 1.227, "PBE0": 1.266, "ωB97M-V": 1.27, "Hartree–Fock": 1.387, "MP2": 1.25, "CCSD(T)": 1.267, "ZBL": 2.08, "Kr–C": 1.879, "Molière": 1.919}, "formulas'_errors_in_%_of_r²SCAN's_distance": {"ZBL": 64.5, "Kr–C": 48.6, "Molière": 51.8}, "of_the_methods_but_Hartree–Fock": {"spread_in_%_of_r²SCAN's_distance": 3.4, "against_ZBL": "all stop the atoms closer together"}}, {"energy_eV": 10, "distance_Å": {"r²SCAN": 1.182, "LDA": 1.157, "PBE0": 1.183, "ωB97M-V": 1.185, "Hartree–Fock": 1.238, "MP2": 1.173, "CCSD(T)": 1.184, "ZBL": 1.656, "Kr–C": 1.547, "Molière": 1.605}, "formulas'_errors_in_%_of_r²SCAN's_distance": {"ZBL": 40.1, "Kr–C": 30.8, "Molière": 35.8}, "of_the_methods_but_Hartree–Fock": {"spread_in_%_of_r²SCAN's_distance": 2.4, "against_ZBL": "all stop the atoms closer together"}}, {"energy_eV": 30, "distance_Å": {"r²SCAN": 1.052, "LDA": 1.039, "PBE0": 1.052, "ωB97M-V": 1.054, "Hartree–Fock": 1.075, "MP2": 1.048, "CCSD(T)": 1.053, "ZBL": 1.319, "Kr–C": 1.257, "Molière": 1.328}, "formulas'_errors_in_%_of_r²SCAN's_distance": {"ZBL": 25.3, "Kr–C": 19.4, "Molière": 26.2}, "of_the_methods_but_Hartree–Fock": {"spread_in_%_of_r²SCAN's_distance": 1.4, "against_ZBL": "all stop the atoms closer together"}}, {"energy_eV": 100, "distance_Å": {"r²SCAN": 0.863, "LDA": 0.858, "PBE0": 0.863, "ωB97M-V": 0.864, "Hartree–Fock": 0.869, "MP2": 0.861, "CCSD(T)": 0.863, "ZBL": 0.997, "Kr–C": 0.961, "Molière": 1.036}, "formulas'_errors_in_%_of_r²SCAN's_distance": {"ZBL": 15.5, "Kr–C": 11.3, "Molière": 20.0}, "of_the_methods_but_Hartree–Fock": {"spread_in_%_of_r²SCAN's_distance": 0.7, "against_ZBL": "all stop the atoms closer together"}}, {"energy_eV": 300, "distance_Å": {"r²SCAN": 0.679, "LDA": 0.677, "PBE0": 0.679, "ωB97M-V": 0.68, "Hartree–Fock": 0.681, "MP2": 0.678, "CCSD(T)": 0.679, "ZBL": 0.744, "Kr–C": 0.72, "Molière": 0.785}, "formulas'_errors_in_%_of_r²SCAN's_distance": {"ZBL": 9.6, "Kr–C": 6.1, "Molière": 15.5}, "of_the_methods_but_Hartree–Fock": {"spread_in_%_of_r²SCAN's_distance": 0.4, "against_ZBL": "all stop the atoms closer together"}}, {"energy_eV": 1000, "distance_Å": {"r²SCAN": 0.4826, "LDA": 0.4819, "PBE0": 0.4826, "ωB97M-V": 0.4828, "Hartree–Fock": 0.4831, "MP2": 0.4822, "CCSD(T)": 0.4825, "ZBL": 0.512, "Kr–C": 0.4987, "Molière": 0.536}, "formulas'_errors_in_%_of_r²SCAN's_distance": {"ZBL": 6.2, "Kr–C": 3.3, "Molière": 11.0}, "of_the_methods_but_Hartree–Fock": {"spread_in_%_of_r²SCAN's_distance": 0.2, "against_ZBL": "all stop the atoms closer together"}}, {"energy_eV": 3000, "distance_Å": {"r²SCAN": 0.3279, "LDA": 0.3276, "PBE0": 0.3279, "ωB97M-V": 0.328, "Hartree–Fock": 0.328, "MP2": 0.3279, "CCSD(T)": 0.328, "ZBL": 0.3448, "Kr–C": 0.3361, "Molière": 0.3463}, "formulas'_errors_in_%_of_r²SCAN's_distance": {"ZBL": 5.1, "Kr–C": 2.5, "Molière": 5.6}, "of_the_methods_but_Hartree–Fock": {"spread_in_%_of_r²SCAN's_distance": 0.1, "against_ZBL": "all stop the atoms closer together"}}]}, "momentum_transfer_cross_section": {"about": "The classical scattering integral of 1 − cos θ over the impact area, at that energy in the centre-of-mass frame, by our own quadrature. A calculated curve counts only where it's positive, so the pair's attraction is left out. The nuclear stopping is the energy that the moving atom loses to one at rest, integrated over the impact area, and so is that area times half its loss in a head-on collision. It's for the elements' mean masses, and leaves out electronic stopping.", "values": [{"energy_eV": 100, "area_Å²": {"r²SCAN": 2.7, "LDA": 2.66, "PBE0": 2.7, "ωB97M-V": 2.7, "Hartree–Fock": 2.74, "MP2": 2.68, "CCSD(T)": 2.7, "ZBL": 3.71, "Kr–C": 3.44, "Molière": 3.94}, "formulas'_errors_in_%_of_r²SCAN's_area": {"ZBL": 37.6, "Kr–C": 27.4, "Molière": 46.0}, "nuclear_stopping": {"O on Os": {"energy_in_the_laboratory_eV": 108, "eV_Å²": {"r²SCAN": 41.9, "ZBL": 57.6}}, "Os on O": {"energy_in_the_laboratory_eV": 1289, "eV_Å²": {"r²SCAN": 498.0, "ZBL": 685.0}}}}, {"energy_eV": 300, "area_Å²": {"r²SCAN": 1.73, "LDA": 1.72, "PBE0": 1.73, "ωB97M-V": 1.73, "Hartree–Fock": 1.74, "MP2": 1.73, "CCSD(T)": 1.73, "ZBL": 2.14, "Kr–C": 2.0, "Molière": 2.36}, "formulas'_errors_in_%_of_r²SCAN's_area": {"ZBL": 23.4, "Kr–C": 15.5, "Molière": 36.3}, "nuclear_stopping": {"O on Os": {"energy_in_the_laboratory_eV": 325, "eV_Å²": {"r²SCAN": 80.6, "ZBL": 99.5}}, "Os on O": {"energy_in_the_laboratory_eV": 3867, "eV_Å²": {"r²SCAN": 959.0, "ZBL": 1180.0}}}}, {"energy_eV": 1000, "area_Å²": {"r²SCAN": 0.932, "LDA": 0.929, "PBE0": 0.932, "ωB97M-V": 0.933, "Hartree–Fock": 0.933, "MP2": 0.93, "CCSD(T)": 0.931, "ZBL": 1.06, "Kr–C": 1.0, "Molière": 1.18}, "formulas'_errors_in_%_of_r²SCAN's_area": {"ZBL": 13.8, "Kr–C": 7.4, "Molière": 26.5}, "nuclear_stopping": {"O on Os": {"energy_in_the_laboratory_eV": 1084, "eV_Å²": {"r²SCAN": 145.0, "ZBL": 165.0}}, "Os on O": {"energy_in_the_laboratory_eV": 12890, "eV_Å²": {"r²SCAN": 1720.0, "ZBL": 1960.0}}}}, {"energy_eV": 3000, "area_Å²": {"r²SCAN": 0.455, "LDA": 0.454, "PBE0": 0.455, "ωB97M-V": 0.455, "Hartree–Fock": 0.455, "MP2": 0.454, "CCSD(T)": 0.455, "ZBL": 0.505, "Kr–C": 0.48, "Molière": 0.534}, "formulas'_errors_in_%_of_r²SCAN's_area": {"ZBL": 11.1, "Kr–C": 5.6, "Molière": 17.4}, "nuclear_stopping": {"O on Os": {"energy_in_the_laboratory_eV": 3252, "eV_Å²": {"r²SCAN": 212.0, "ZBL": 235.0}}, "Os on O": {"energy_in_the_laboratory_eV": 38670, "eV_Å²": {"r²SCAN": 2520.0, "ZBL": 2800.0}}}}]}, "electronic_states": {"about": "In r²SCAN. The screening is the energy as a share of the bare nuclei's repulsion. The spin is the excess of electrons with one spin over those with the other, or 2S. Where S² is well over S(S + 1), the determinant mixes several spin states, and its spin needn't be the true ground state's. Other methods' spins are given where their lowest configuration's differs. A dipole is positive if the second atom's end is. The next configuration's energy is over the lowest's, and is given only where one that was run lies within 1 eV. It has to differ in its numbers of σ, π, δ or φ electrons, or of doubly filled orbitals.", "values": [{"distance_Å": 0.2, "screening": 0.217, "electrons": "30 σ, 34 π, 16 δ, 4 φ", "spin": 2, "S²": 2.02, "highest_filled_level_eV": -5.31, "dipole_D": -0.52, "starts_tried": 9}, {"distance_Å": 0.25, "screening": 0.166, "electrons": "30 σ, 34 π, 16 δ, 4 φ", "spin": 2, "S²": 2.02, "highest_filled_level_eV": -5.32, "dipole_D": -1.03, "starts_tried": 11}, {"distance_Å": 0.3, "screening": 0.129, "electrons": "30 σ, 34 π, 16 δ, 4 φ", "spin": 2, "S²": 2.04, "highest_filled_level_eV": -4.9, "dipole_D": -0.89, "starts_tried": 10}, {"distance_Å": 0.35, "screening": 0.101, "electrons": "30 σ, 34 π, 16 δ, 4 φ", "spin": 2, "S²": 2.03, "highest_filled_level_eV": -4.44, "dipole_D": 0.68, "starts_tried": 10}, {"distance_Å": 0.4, "screening": 0.0793, "electrons": "30 σ, 34 π, 16 δ, 4 φ", "spin": 2, "S²": 2.02, "highest_filled_level_eV": -4.24, "dipole_D": 1.32, "next_configuration_eV": 0.61, "starts_tried": 10}, {"distance_Å": 0.45, "screening": 0.0634, "electrons": "30 σ, 34 π, 16 δ, 4 φ", "spin": 2, "S²": 2.02, "highest_filled_level_eV": -4.08, "dipole_D": 1.55, "next_configuration_eV": 0.33, "starts_tried": 11}, {"distance_Å": 0.5, "screening": 0.0512, "electrons": "31 σ, 33 π, 16 δ, 4 φ", "spin": 2, "S²": 2.01, "highest_filled_level_eV": -3.98, "dipole_D": -1.83, "next_configuration_eV": 0.22, "starts_tried": 12}, {"distance_Å": 0.6, "screening": 0.0332, "electrons": "31 σ, 33 π, 16 δ, 4 φ", "spin": 2, "S²": 2.01, "highest_filled_level_eV": -3.37, "dipole_D": -2.88, "next_configuration_eV": 0.93, "starts_tried": 12}, {"distance_Å": 0.7, "screening": 0.0212, "electrons": "32 σ, 32 π, 16 δ, 4 φ", "spin": 0, "S²": 0.0, "highest_filled_level_eV": -3.6, "dipole_D": -6.14, "spin_in_other_methods": {"Hartree–Fock": 2}, "next_configuration_eV": 0.59, "starts_tried": 9}, {"distance_Å": 0.8, "screening": 0.0133, "electrons": "32 σ, 32 π, 16 δ, 4 φ", "spin": 0, "S²": 0.0, "highest_filled_level_eV": -4.06, "dipole_D": -5.24, "starts_tried": 8}, {"distance_Å": 0.9, "screening": 0.00823, "electrons": "32 σ, 32 π, 16 δ, 4 φ", "spin": 0, "S²": 0.0, "highest_filled_level_eV": -4.44, "dipole_D": -4.25, "starts_tried": 7}, {"distance_Å": 1.0, "screening": 0.00489, "electrons": "32 σ, 32 π, 16 δ, 4 φ", "spin": 0, "S²": 0.0, "highest_filled_level_eV": -4.82, "dipole_D": -3.17, "starts_tried": 7}, {"distance_Å": 1.1, "screening": 0.00264, "electrons": "32 σ, 32 π, 16 δ, 4 φ", "spin": 0, "S²": 0.0, "highest_filled_level_eV": -5.15, "dipole_D": -2.13, "starts_tried": 11}, {"distance_Å": 1.2, "screening": 0.00112, "electrons": "32 σ, 32 π, 16 δ, 4 φ", "spin": 0, "S²": 0.0, "highest_filled_level_eV": -5.42, "dipole_D": -1.19, "starts_tried": 22}, {"distance_Å": 1.3, "screening": 0.000131, "electrons": "32 σ, 32 π, 16 δ, 4 φ", "spin": 0, "S²": 0.0, "highest_filled_level_eV": -5.52, "dipole_D": -0.36, "starts_tried": 22}, {"distance_Å": 1.4, "screening": -0.000478, "electrons": "32 σ, 32 π, 16 δ, 4 φ", "spin": 0, "S²": 0.0, "highest_filled_level_eV": -5.54, "dipole_D": 0.39, "next_configuration_eV": 0.72, "starts_tried": 31}, {"distance_Å": 1.5, "screening": -0.000806, "electrons": "32 σ, 32 π, 16 δ, 4 φ", "spin": 0, "S²": 0.0, "highest_filled_level_eV": -5.57, "dipole_D": 1.08, "spin_in_other_methods": {"Hartree–Fock": 4}, "next_configuration_eV": 0.15, "starts_tried": 39}]}, "convergence_with_the_basis": [{"distance_Å": 0.35, "r²SCAN_eV": {"double_zeta": 2537.0, "triple_zeta": 2517.5, "quadruple_zeta": 2515.3}, "triple_over_quadruple_in_%": 0.1}, {"distance_Å": 0.7, "r²SCAN_eV": {"double_zeta": 270.9, "triple_zeta": 264.8, "quadruple_zeta": 263.9}, "triple_over_quadruple_in_%": 0.4}, {"distance_Å": 1.1, "r²SCAN_eV": {"double_zeta": 21.82, "triple_zeta": 21.03, "quadruple_zeta": 20.83}, "triple_over_quadruple_in_%": 1.0}, {"distance_Å": 1.3, "r²SCAN_eV": {"double_zeta": 1.231, "triple_zeta": 0.883, "quadruple_zeta": 0.814}, "triple_over_quadruple_in_%": 8.5}], "against_VASP": {"about": "How close VASP's PAW files can come. These are other runs than those above: r²SCAN without spin and with Fermi smearing of 0.3 eV, for the pair and its atoms, so that both codes treat spin and occupations alike. The values are free energies. VASP had its PBE-made files, a cubic box of 11 Å and the stated cutoff. Its error is against PySCF with all electrons, and includes those of its frozen cores, its overlapping spheres, its cutoff and its box, and that of PySCF's basis. The box's reached 3.5% in tests with Cs, at 3 eV. VASP's error is given as a percentage only where the all-electron repulsion is over 3 eV. A null is a run that didn't converge or finish, as VASP's may not where its spheres overlap far.", "values": [{"distance_Å": 0.8, "all_electrons_eV": 142.1, "VASP_eV": {"O and Os at 400 eV": 131.2, "O and Os_pv at 400 eV": 189.9, "O_h_GW and Os_sv_GW at 900 eV": 155.7}, "error_in_%": {"O and Os at 400 eV": -7.7, "O and Os_pv at 400 eV": 33.6, "O_h_GW and Os_sv_GW at 900 eV": 9.6}}, {"distance_Å": 0.9, "all_electrons_eV": 76.58, "VASP_eV": {"O and Os at 400 eV": 79.13, "O and Os_pv at 400 eV": 113.2, "O_h_GW and Os_sv_GW at 900 eV": 87.48}, "error_in_%": {"O and Os at 400 eV": 3.3, "O and Os_pv at 400 eV": 47.8, "O_h_GW and Os_sv_GW at 900 eV": 14.2}}, {"distance_Å": 1.0, "all_electrons_eV": 39.36, "VASP_eV": {"O and Os at 400 eV": 45.49, "O and Os_pv at 400 eV": 63.66, "O_h_GW and Os_sv_GW at 900 eV": 46.4}, "error_in_%": {"O and Os at 400 eV": 15.6, "O and Os_pv at 400 eV": 61.8, "O_h_GW and Os_sv_GW at 900 eV": 17.9}}, {"distance_Å": 1.1, "all_electrons_eV": 17.56, "VASP_eV": {"O and Os at 400 eV": 23.61, "O and Os_pv at 400 eV": 32.22, "O_h_GW and Os_sv_GW at 900 eV": 20.89}, "error_in_%": {"O and Os at 400 eV": 34.4, "O and Os_pv at 400 eV": 83.5, "O_h_GW and Os_sv_GW at 900 eV": 18.9}}, {"distance_Å": 1.2, "all_electrons_eV": 4.731, "VASP_eV": {"O and Os at 400 eV": 9.276, "O and Os_pv at 400 eV": 12.8, "O_h_GW and Os_sv_GW at 900 eV": 5.753}, "error_in_%": {"O and Os at 400 eV": 96.1, "O and Os_pv at 400 eV": 170.6, "O_h_GW and Os_sv_GW at 900 eV": 21.6}}, {"distance_Å": 1.3, "all_electrons_eV": -2.614, "VASP_eV": {"O and Os at 400 eV": 0.171, "O and Os_pv at 400 eV": 1.391, "O_h_GW and Os_sv_GW at 900 eV": -2.377}}, {"distance_Å": 1.4, "all_electrons_eV": -6.546, "VASP_eV": {"O and Os at 400 eV": -5.089, "O and Os_pv at 400 eV": -4.758, "O_h_GW and Os_sv_GW at 900 eV": -6.445}}, {"distance_Å": 1.5, "all_electrons_eV": -8.392, "VASP_eV": {"O and Os at 400 eV": -7.672, "O and Os_pv at 400 eV": -7.629, "O_h_GW and Os_sv_GW at 900 eV": -8.313}}, {"distance_Å": 1.6, "all_electrons_eV": -9.001, "VASP_eV": {"O and Os at 400 eV": -8.608, "O and Os_pv at 400 eV": -8.64, "O_h_GW and Os_sv_GW at 900 eV": -8.939}}, {"distance_Å": 1.8, "all_electrons_eV": -8.398, "VASP_eV": {"O and Os at 400 eV": -8.212, "O and Os_pv at 400 eV": -8.249, "O_h_GW and Os_sv_GW at 900 eV": -8.36}}, {"distance_Å": 2.0, "all_electrons_eV": -6.923, "VASP_eV": {"O and Os at 400 eV": -6.817, "O and Os_pv at 400 eV": -6.841, "O_h_GW and Os_sv_GW at 900 eV": -6.897}}]}, "run_times": ["a free atom's levels in PySCF, in r²SCAN and then Hartree–Fock, to choose its frozen core, 2 runs (1 atoms): 2 to 20 s each on 16 vCPUs (AMD EPYC).", "all-electron runs of a free atom in PySCF: a search of its configurations in r²SCAN, and then LDA, PBE0, ωB97M-V, Hartree–Fock, MP2 and CCSD(T), 2 runs (1 atoms): 7 to 469 s each on 16 vCPUs (AMD EPYC, Intel Xeon).", "all-electron runs of the pair at each distance in PySCF: a search of its configurations in r²SCAN, and then LDA, PBE0, ωB97M-V, Hartree–Fock, MP2 and CCSD(T) (2 atoms): 4,812 s on 32 vCPUs (Intel Xeon).", "a search of the pair's configurations, in all-electron Hartree–Fock in PySCF (2 atoms): 1,647 s on 16 vCPUs (AMD EPYC).", "all-electron runs of a free atom in PySCF, from each high-spin filling of its s and d orbitals: r²SCAN, LDA, PBE0, ωB97M-V, Hartree–Fock, MP2 and CCSD(T) (1 atoms): 828 s on 16 vCPUs (AMD EPYC).", "all-electron r²SCAN single points without spin in PySCF, of the pair and its atoms (2 atoms): 147 s on 16 vCPUs (AMD EPYC)."]}